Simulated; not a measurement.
{"formula": "GaSiAsSe", "space_group": "P3m1", "property": "second-order optical susceptibility", "method": {"name": "r²SCAN perturbation theory to third order, for the electrons at low frequency with the ions held, on the structure from r²SCAN+rVV10", "program": "The DFT code, with our own scripts for the figures over directions", "known_error": "In our tests on CdTe, ZnGeP₂, GaAs and ZnO, whose gaps in r²SCAN are under 1.5 eV, the largest entries were 1.2, 1.2, 1.35 and 3.2 times those measured with infrared light (ZnO's by Zu et al., arXiv:2304.14532), and a smaller entry was far rougher."}, "notes": ["The response has local fields but no excitons, and keeps r²SCAN's own gap, which is about 1.6 eV on its k-mesh, though a mesh can miss the band edges.", "d is half of χ⁽²⁾, in Voigt's notation with x along a and z along c. Symmetry, and Kleinman's at low frequency, gives the entries that aren't listed, and all change sign in the inverted crystal.", "A powder's d is Kurtz and Perry's root mean square over orientations, which ignores phase matching. The largest d is a size, without its sign."], "caution": "The crystal's structure or ground state is in some doubt; see the notes after the results.", "structure": {"cell": {"a": 3.72, "c": 7.941}, "sites": [["Ga", "1a", 0, 0, 0], ["Si", "1a", 0, 0, 0.2999], ["As", "1b", "1/3", "2/3", 0.4336], ["Se", "1c", "2/3", "1/3", 0.8538]], "relaxed_in": "r²SCAN+rVV10", "starting_structure": "a calculated one from the Alexandria database"}, "values": {"powder_d_pm_per_V": 4.5, "largest_d_with_pump_and_harmonic_polarised_alike_pm_per_V": 6.74, "light_polarised_for_that_d": "along c", "d_pm_per_V": {"d33": -6.74, "d22": 3.89, "d31": 3.27}, "refractive_indices_for_light_polarised": {"across c": 3.01, "along c": 2.521}, "miller_ratio_pm_per_V": 0.012}, "ground_state": {"method": "r²SCAN+rVV10", "program": "dft", "energy_above_hull_meV_per_atom": 39, "magnetic_order": "none"}, "notes_on_the_results": {"notes": ["Miller's ratio is the powder's d over the cube of the mean linear susceptibility. The run bounds its own numerical error at 0.01 pm/V in an entry of d.", "The remaining notes are on the crystal's structure and ground state.", "At its size, the gap in r²SCAN+rVV10 is typically 20 to 40% too narrow, by our tests, and can be under half the real one."]}, "run_times": {"this_property": ["r²SCAN DFPT Raman tensors and χ⁽²⁾ with their ground state (4 atoms, 108 k-points, 1,372-point k-mesh for the density and further k-points of its own for the field's response): 6.1 min on 16 vCPUs (Intel Xeon)."]}}